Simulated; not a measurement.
{"formula": "Co2IrO6", "space_group": "P4_2/mnm", "property": "Mössbauer parameters", "of": {"nucleus": "193Ir"}, "method": {"name": "r²SCAN", "program": "dft", "known_error": "These runs use the DFT code's usual PAW data, as the ground state did."}, "notes": ["The hyperfine field rests on the calculated magnetic order, leaves out its orbital and dipolar parts, which can be as large, and isn't given as a value. It has hardly been tested at this nucleus, and may be several times off.", "Spin–orbit coupling is left out, which can move the gradients at and beside Ir. In our tests it moved some heavy elements' by next to nothing, and Bi's in Bi₂Se₃ by over half.", "The gradients are those of the magnetic state, whose order, uneven filling of the orbitals or slight distortion can give a site a gradient or an asymmetry that the structure's symmetry forbids.", "The gradient at Ir depends on how its open d shell is filled, which spin–orbit coupling, left out here, can change. In our tests on four salts of Fe with nearly degenerate d orbitals, the splittings were mostly 1.6 to 3 times too large.", "The remaining notes are on the crystal's structure and ground state.", "r²SCAN+U can choose the wrong magnetic order, or give one to a crystal that really has none."], "caution": "The crystal's structure or ground state is in some doubt; see the notes after the results.", "values": {"sites": {"Ir": {"isomer_shift_mm_per_s": 0.42, "quadrupole_splitting_mm_per_s": -5.5, "Vzz_1e21_V_per_m2": -35.6, "asymmetry": 0.14, "Vzz_axis": "along c", "contact_hyperfine_field_T": null}}}, "structure": {"cell": {"a": 4.359, "c": 8.816}, "sites": [["Co", "4e", 0, 0, 0.3341], ["Ir", "2a", 0, 0, 0], ["O", "4f", 0.3063, 0.3063, 0], ["O", "8j", 0.3038, 0.3038, 0.3296]], "relaxed_in": "r²SCAN+U (U = 2.3 eV on Co)", "starting_structure": "a calculated one from the Alexandria database"}, "ground_state": {"method": "r²SCAN+U", "program": "dft", "energy_above_hull_meV_per_atom": 7, "magnetic_order": "antiferromagnetic"}, "notes_on_the_results": {"notes": ["The parameters are for atoms at rest. Velocities are for the γ ray of 73 keV. They are calculated without the U, on the structure and in the magnetic order that r²SCAN+U gave. The splitting has the sign of eQVzz, for the ground level's tabulated quadrupole moment Q of +751 mb (Stone, IAEA, INDC(NDS)-0833, 2021).", "At Ir the calculation gives a contact hyperfine field of size 23.8 T.", "By Löwdin's projections in the DFT code, Ir's d orbitals hold 6.74 electrons, and dxy + dx²−y² − (dxz + dyz)/2 − dz² is −0.24, with z along the axis of Vzz. These counts move charge from anions to cations, so they compare only between sites with like neighbours, and to about 0.03 electron. A positive imbalance makes Vzz more positive, but uneven p orbitals, which aren't counted, often outweigh it.", "The isomer shift is against Ir metal, from the density at the nucleus by a straight line that is fitted to the measured shifts of 7 sites. So few sites make the known error itself unsure, and five of them are complex ions, which we calculated in salts of our own choice.", "The remaining notes are on the crystal's structure and ground state.", "Where a spin is spread over several atoms, as here, the gap in r²SCAN+U was mostly from a tenth to nearly all of HSE06's in our tests.", "We don't give the band gap with spin–orbit coupling, which is in doubt."]}, "run_times": {"this_property": ["r²SCAN single point with electric field gradients (36 atoms, 147 k-points, spin-polarised): 4.6 min on 4 vCPUs (Intel Xeon).", "r²SCAN single point (36 atoms, 32 k-points, spin-polarised): 30 s on 4 vCPUs (AMD EPYC).", "r²SCAN single point (36 atoms, 147 k-points, spin-polarised): 26 s on 16 vCPUs (AMD EPYC).", "r²SCAN single point (36 atoms, 147 k-points, spin-polarised): 59 s on 16 vCPUs (AMD EPYC).", "Together these used 43 vCPU-minutes."]}}